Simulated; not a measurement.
{"title": "GaCl(g) + H* → GaHCl*, at a surface Ga atom on H-covered GaN(0001)", "sort": "insertion in a surface bond", "process": "epitaxy on GaN from the vapour, or its doping, pretreatment or contamination", "equation": "GaCl(g) + H* → GaHCl*", "surface": "H-covered GaN(0001): the face that ends in Ga. Three top atoms in four bear H. The site is a surface Ga atom. In the equation, * marks a group on the surface.", "molecules": ["gallium monochloride"], "series": [{"series": "insertion in a surface bond, as the reaction changes (crystal: GaN; face: (0001); cover of the other sites: H; at a surface Ga atom, with one top atom in four uncovered)", "what_changes": "the reaction", "here": "GaCl(g) + H* → GaHCl*"}, {"series": "insertion in a surface bond, as the crystal changes (reaction: GaCl(g) + H* → GaHCl*; face: (0001); cover of the other sites: H)", "what_changes": "the crystal", "here": "GaN, at a surface Ga atom, with one top atom in four uncovered"}, {"series": "insertion in a surface bond, as the face changes (reaction: GaCl(g) + H* → GaHCl*; crystal: GaN; cover of the other sites: H)", "what_changes": "the face", "here": "(0001), at a surface Ga atom, with one top atom in four uncovered"}], "method": {"slab": "The slab has 8 atomic layers, and was built at the bulk's r²SCAN+rVV10 lattice constants. Its lowest two layers are held, as is the underside's ending of H on three dangling bonds in four and BF₃ on the fourth. The top's reconstruction and cover were chosen, and weren't tested against others. For this record DFT relaxed all but the 45 held atoms of the slab's 126 (Ga₄₈B₃N₄₈H₁₈F₉), in a periodic cell of 11.01 by 11.01 Å at 120° (1.05 nm²) that is 27.5 Å high.", "dft": "Plane-wave PAW DFT in our DFT code, with a cutoff of 570 eV (around which the plane waves fade out), a 2×2 mesh of k-points shifted from Γ by 0.5 and 0.5 of a step, Gaussian smearing of 0.02 eV and a dipole correction. Each gas is one molecule in a box, at the same cutoff. Structures were converged on r²SCAN+rVV10's own forces, to 0.03 eV/Å unless a doubt says otherwise, by our optimiser, in which a learned potential only chooses the next point. Each energy is then a single point with a search for lower electronic states, magnetic ones included. The values in HSE06-D3(BJ), rev-vdW-DF2, RPBE and ωB97M-V are such single points on r²SCAN+rVV10's structures, and not those methods' own minima or saddles. RPBE has no dispersion term, so can put a state that dispersion binds, as it does a large adsorbed molecule, far too high.", "search": "Paths were searched with the potential PET-MAD (PET-MAD-S 1.6, learned from r²SCAN without spin), with D3(BJ) added. From 1 choice of reacting atoms it relaxed 105 poses with the bonds half made, tried to climb from 17 of them to saddles, and drove the bonds from 10 other starts, and found 13 paths, repeats included. 3 of the lowest paths were then tried in DFT. The record gives one that runs downhill from the gas if there is one, and otherwise the lowest, preferring those without side reactions. Each saddle has a negative curvature in DFT, and was followed down on both sides. A lower path, or another reaction altogether, may exist. Any barrier between the gas and the path's start wasn't searched for in DFT.", "zero_point_terms": "They are harmonic, from the vibrations of 7 atoms at and around the reacting bonds, with all the others held. Each is for r²SCAN+rVV10's own states, and needn't suit a method whose value is between others.", "warnings": "The optimiser's points go through the program's interface for dynamics, which can warn of a trajectory's energy whenever the search jumps to an unrelated structure. A real change of electronic state at a given structure shows against its single point, and is then listed as a doubt."}, "known_errors": ["This sort of step hasn't been checked against measurements. Where 17 of our saddles' energies from the gas were set against experiments, mostly for small molecules on silicon and metals, r²SCAN+rVV10 was off by 0.38 eV on average (70% of their mean size), and too low in 16. On the same structures the error was 0.30 eV (55%) in rev-vdW-DF2, 0.28 eV (51%) in RPBE.", "In 94 random steps of this kind, a second search with two to four times the tries found a path more than 0.1 eV lower, or one with no barrier, in 6, where barriers averaged 1.0 eV. Six slower ones hadn't ended, and neither search can find a mechanism that wasn't among its routes.", "On our structures, mostly of non-metals, VASP's single points repeated 133 of r²SCAN+rVV10's barriers to 0.008 eV on average (1% of their mean size), and 159 reaction energies to 0.012 eV (1%). A finer k-mesh moved such values by under 0.01 eV on average (under 1%), and by 0.17 eV at most.", "Energies are electronic ones, extrapolated to no smearing, with no zero-point, thermal or entropy terms and no spin–orbit coupling. They hold for this slab and coverage, and the slab's size wasn't varied for this case."], "reacting_bonds": {"site_and_mechanism": "the Ga atom enters the Ga–H bond", "bonds_to_form": ["Ga127–Ga6", "Ga127–H125"], "bonds_to_break": ["Ga6–H125"]}, "outcome": "One saddle was found on the path.", "values": [{"quantity": "barrier", "definition": "The energy of the saddle less that of the adsorbed complex. The path itself starts 0.35 eV above the latter, and no barrier between those two was calculated.", "eV": {"r²SCAN+rVV10": 1.88, "HSE06-D3(BJ)": 2.0, "rev-vdW-DF2": 1.94, "RPBE": 1.69, "ωB97M-V": 2.16}, "agreement": "The slab's 4 methods with dispersion span 0.28 eV, or 15% of r²SCAN+rVV10's value.", "zero_point_term_to_add_eV": {"r²SCAN+rVV10": -0.02}}, {"quantity": "saddle's energy from the gas", "definition": "The energy of the saddle less that of the reactants apart. It's negative where the saddle lies below the gas's level.", "eV": {"r²SCAN+rVV10": 0.03, "HSE06-D3(BJ)": 0.01, "rev-vdW-DF2": 0.34, "RPBE": 0.81, "ωB97M-V": 0.44}, "agreement": "The slab's 4 methods with dispersion agree on the sign, and span 0.43 eV.", "zero_point_term_to_add_eV": {"r²SCAN+rVV10": 0.01}}, {"quantity": "reverse barrier", "definition": "The energy of the saddle less that of the path's end.", "eV": {"r²SCAN+rVV10": 1.9, "HSE06-D3(BJ)": 1.92, "rev-vdW-DF2": 1.72, "RPBE": 1.49, "ωB97M-V": 2.08}, "agreement": "The slab's 4 methods with dispersion span 0.36 eV, or 19% of r²SCAN+rVV10's value.", "zero_point_term_to_add_eV": {"r²SCAN+rVV10": -0.03}}, {"quantity": "adsorption energy", "definition": "The energy of the adsorbed complex less that of the reactants apart. It's negative where the gas binds, before it reacts. Only places near the reacting sites were searched.", "eV": {"r²SCAN+rVV10": -1.84, "HSE06-D3(BJ)": -1.99, "rev-vdW-DF2": -1.6, "RPBE": -0.88, "ωB97M-V": -1.72}, "agreement": "The slab's 4 methods with dispersion agree on the sign, and span 0.39 eV, or 21% of r²SCAN+rVV10's value. RPBE, without dispersion, has the same sign as r²SCAN+rVV10.", "zero_point_term_to_add_eV": {"r²SCAN+rVV10": 0.03}}, {"quantity": "reaction energy", "definition": "The energy of the path's end less that of the reactants apart. It's negative where the step releases energy. The product is the minimum in which this path ends, and may not be the lowest.", "eV": {"r²SCAN+rVV10": -1.86, "HSE06-D3(BJ)": -1.91, "rev-vdW-DF2": -1.38, "RPBE": -0.68, "ωB97M-V": -1.63}, "agreement": "The slab's 4 methods with dispersion agree on the sign, and span 0.53 eV, or 28% of r²SCAN+rVV10's value. RPBE, without dispersion, has the same sign as r²SCAN+rVV10.", "zero_point_term_to_add_eV": {"r²SCAN+rVV10": 0.04}}], "rate_constants": {"about": "log₁₀ of rates in s⁻¹ over one saddle at one site, by harmonic transition-state theory. Each takes its method's energies, and r²SCAN+rVV10's quantum vibrations of the atoms that the zero-point terms cover, with those under 50 cm⁻¹ raised to that. The spread is that of the methods with dispersion. It isn't the whole error, since tunnelling, other paths, anharmonic motion and the other atoms' entropy are left out. None is given where a barrier is too low for the theory, or from a molecule that the method binds by under 3kT. They haven't been checked against measurements, and aren't rates of growth or etching.", "tables": [{"of": "From the gas over the saddle. It's for a free site and an ideal gas at 1 Torr, and holds while adsorbed molecules mostly desorb again. None is given where they would mostly fill the site.", "rates": [{"celsius": 700, "log10_per_second": {"r²SCAN+rVV10": 1.6, "HSE06-D3(BJ)": 1.7, "rev-vdW-DF2": 0.0, "RPBE": -2.4, "ωB97M-V": -0.5}, "spread_in_decades": 2.2}, {"celsius": 900, "log10_per_second": {"r²SCAN+rVV10": 1.7, "HSE06-D3(BJ)": 1.8, "rev-vdW-DF2": 0.4, "RPBE": -1.6, "ωB97M-V": 0.0}, "spread_in_decades": 1.8}, {"celsius": 1100, "log10_per_second": {"r²SCAN+rVV10": 1.8, "HSE06-D3(BJ)": 1.9, "rev-vdW-DF2": 0.7, "RPBE": -1.0, "ωB97M-V": 0.3}, "spread_in_decades": 1.6}]}, {"of": "From the adsorbed complex over the saddle. The molecule can desorb instead, so this doesn't rank gases by how readily they react.", "rates": [{"celsius": 700, "log10_per_second": {"r²SCAN+rVV10": 3.4, "HSE06-D3(BJ)": 2.7, "rev-vdW-DF2": 3.0, "RPBE": 4.3, "ωB97M-V": 1.9}, "spread_in_decades": 1.5}, {"celsius": 900, "log10_per_second": {"r²SCAN+rVV10": 5.0, "HSE06-D3(BJ)": 4.5, "rev-vdW-DF2": 4.7, "RPBE": 5.8, "ωB97M-V": 3.8}, "spread_in_decades": 1.2}, {"celsius": 1100, "log10_per_second": {"r²SCAN+rVV10": 6.2, "HSE06-D3(BJ)": 5.8, "rev-vdW-DF2": 6.0, "RPBE": 6.9, "ωB97M-V": 5.2}, "spread_in_decades": 1.0}]}, {"of": "Backwards from the path's end over the saddle.", "rates": [{"celsius": 700, "log10_per_second": {"r²SCAN+rVV10": 3.7, "HSE06-D3(BJ)": 3.6, "rev-vdW-DF2": 4.6, "RPBE": 5.8, "ωB97M-V": 2.8}, "spread_in_decades": 1.8}, {"celsius": 900, "log10_per_second": {"r²SCAN+rVV10": 5.4, "HSE06-D3(BJ)": 5.3, "rev-vdW-DF2": 6.1, "RPBE": 7.1, "ωB97M-V": 4.6}, "spread_in_decades": 1.5}, {"celsius": 1100, "log10_per_second": {"r²SCAN+rVV10": 6.6, "HSE06-D3(BJ)": 6.5, "rev-vdW-DF2": 7.2, "RPBE": 8.1, "ωB97M-V": 5.9}, "spread_in_decades": 1.3}]}]}, "notes": ["HSE06-D3(BJ)'s values are less sure, since the program warned of the adsorbed complex (dispersion reference change)."], "states": {"about": "All of these are r²SCAN+rVV10's, unless a key names another method. An atom's number is its place in the cell, and a bonded neighbour is any atom within about 1.3 times the sum of the covalent radii, which at a saddle can be a mere contact. Energies count from the surface before the step, with any arriving gas far away. An imaginary wavenumber is from DFT's curvature along a direction that the optimiser's model gave, so its size is a lower limit. Stiff vibrations are the harmonic ones above 1300 cm⁻¹, of the atoms around the reacting bonds alone. A slab's gap and edges are those of the whole thin slab at its k-points, surface states and underside included, so they aren't the material's own. Those points omit Γ, so they can overstate even the slab's gap, and serve only to compare states. Where a molecule has no bound empty level, its LUMO is a state of its box. The dipole is the whole cell's, and is positive where its positive end is on top.", "in_order": [{"state": "the surface before the step", "is": "a minimum", "lengths_Å": {"Ga6–H125": 1.55}, "stiff_vibrations_per_cm": [1991], "bonded_neighbours_Å": {"Ga6": "H125 1.55, N17 1.96, N16 1.98, N20 1.99", "H125": "Ga6 1.55"}, "bader_charges_e": {"Ga6": 1.49, "H125": -0.37}, "gap_eV": {"r²SCAN+rVV10": 3.24, "HSE06-D3(BJ)": 4.14}, "band_edges_from_the_vacuum_eV": {"r²SCAN+rVV10": {"highest_filled": -7.14, "lowest_empty": -3.9}, "HSE06-D3(BJ)": {"highest_filled": -7.67, "lowest_empty": -3.53}}, "dipole_e_Å": 0.63}, {"state": "the arriving gas", "is": "a molecule of GaCl", "bonded_neighbours_Å": {"Ga127": "Cl128 2.20"}, "bader_charges_e": {"Ga127": 0.65}, "homo_lumo_gap_eV": {"r²SCAN+rVV10": 4.64, "HSE06-D3(BJ)": 5.15}}, {"state": "the adsorbed complex", "is": "a minimum off the path, the lowest that was found with the gas whole, which may lie at another site", "energy_eV": -1.84, "lengths_Å": {"Cl128–Ga1": 2.27, "Ga127–H125": 2.01}, "stiff_vibrations_per_cm": [1675], "bonded_neighbours_Å": {"Ga1": "N23 1.92, N13 1.92, N16 1.94, Cl128 2.27", "H125": "Ga6 1.62", "Ga127": "Cl128 2.59", "Cl128": "Ga1 2.27, Ga127 2.59"}, "bader_charges_e": {"Ga1": 1.65, "H125": -0.44, "Ga127": 0.66, "Cl128": -0.64, "sum over the atoms from the gas": 0.02}, "gap_eV": {"r²SCAN+rVV10": 3.13, "HSE06-D3(BJ)": 3.81}, "dipole_e_Å": 0.89, "other_bonds_since_the_reactants": "Ga1–Cl128 formed"}, {"state": "the path's start", "is": "a minimum", "energy_eV": -1.49, "lengths_Å": {"Ga127–Ga6": 3.09, "Ga127–H125": 1.97, "Ga6–H125": 1.64}, "other_bonds_since_the_reactants": "Ga10–Ga127 and H120–Ga127 formed"}, {"state": "the saddle", "is": "a saddle", "energy_eV": 0.03, "lengths_Å": {"Ga127–Ga6": 2.86, "Ga127–H125": 1.56, "Ga6–H125": 3.35}, "angles_deg": {"H125–Ga6–Ga127": 28, "Ga6–H125–Ga127": 58}, "imaginary_wavenumber_per_cm": 129, "stiff_vibrations_per_cm": [1909], "bonded_neighbours_Å": {"Ga6": "N20 1.90, N17 1.91, N16 1.95, Ga127 2.86", "H125": "Ga127 1.56", "Ga127": "H125 1.56, H120 1.99, Cl128 2.19, Ga10 2.65, Ga6 2.86"}, "bader_charges_e": {"Ga6": 1.48, "H125": -0.33, "Ga127": 0.72, "sum over the atoms from the gas": 0.13}, "gap_eV": {"r²SCAN+rVV10": 1.88, "HSE06-D3(BJ)": 2.5}, "dipole_e_Å": 0.44, "other_bonds_since_the_reactants": "Ga10–Ga127 and H120–Ga127 formed"}, {"state": "the path's end", "is": "a minimum", "energy_eV": -1.86, "lengths_Å": {"Ga127–Ga6": 2.44, "Ga127–H125": 1.54, "Ga6–H125": 3.91}, "stiff_vibrations_per_cm": [1998], "bonded_neighbours_Å": {"Ga6": "N20 1.97, N16 1.97, N17 1.98, Ga127 2.44", "H125": "Ga127 1.54", "Ga127": "H125 1.54, H120 1.91, Cl128 2.43, Ga6 2.44"}, "bader_charges_e": {"Ga6": 1.25, "H125": -0.32, "Ga127": 0.79, "sum over the atoms from the gas": 0.18}, "gap_eV": {"r²SCAN+rVV10": 3.1, "HSE06-D3(BJ)": 3.83}, "dipole_e_Å": 0.78, "other_bonds_since_the_reactants": "Ga10–Cl128 and H120–Ga127 formed"}]}, "structures": {"about": "Positions in Å of the reacting groups and the atoms that hold them, with the vacuum along +z. The slab is periodic in its plane, so two bonded atoms may be printed a cell apart. The minima and saddles are r²SCAN+rVV10's.", "the path's start": "Ga6 3.66 3.22 16.38; Ga10 3.66 6.34 16.40; N16 4.59 1.61 15.79; N17 1.83 3.17 15.74; N20 4.61 4.76 15.70; H120 1.26 4.83 18.00; H125 3.56 3.50 18.00; Ga127 3.08 5.33 18.57; Cl128 2.92 5.02 20.67", "the saddle": "Ga6 3.65 3.31 16.27; Ga10 3.63 6.22 16.41; N16 4.56 1.64 15.83; N17 1.81 3.19 15.75; N20 4.68 4.77 15.61; H120 1.09 4.80 18.04; H125 2.88 3.61 19.52; Ga127 3.01 4.85 18.59; Cl128 3.12 6.70 19.75", "the path's end": "Ga6 3.63 3.21 16.48; Ga10 3.68 6.35 16.32; N16 4.59 1.63 15.80; N17 1.82 3.16 15.68; N20 4.60 4.76 15.75; H120 1.18 4.57 18.01; H125 2.47 3.78 20.17; Ga127 2.85 3.93 18.68; Cl128 3.63 6.23 18.61"}, "run_times": ["relaxations with the learned potential PET-MAD and D3(BJ) (126 atoms): 36 s on 8 vCPUs (AMD EPYC).", "search for the step's paths with the learned potential PET-MAD and D3(BJ) (128 atoms): 3,071 s on 16 vCPUs (AMD EPYC).", "r²SCAN+rVV10 relaxation in our DFT code, with the learned potential PET-MAD choosing the steps, 4 runs (126 to 128 atoms): 61 to 167 s each on 16 vCPUs (AMD EPYC, AMD EPYC 9755, Intel Xeon 6975P-C).", "r²SCAN+rVV10 single point in our DFT code, with a search for lower electronic states, 7 runs (126 to 128 atoms): 111 to 355 s each on 16 vCPUs (AMD EPYC, Intel Xeon).", "r²SCAN+rVV10 relaxation of a molecule in our DFT code, with the learned potential PET-MAD choosing the steps (2 atoms): 22 s on 8 vCPUs (AMD EPYC).", "r²SCAN+rVV10 single point of a molecule in our DFT code, with a search for lower electronic states (2 atoms): 35 s on 8 vCPUs (AMD EPYC).", "r²SCAN+rVV10 search for saddles and their ends in our DFT code, with the learned potential PET-MAD choosing the steps (128 atoms): 2,050 s on 16 vCPUs (Intel Xeon 6975P-C).", "rev-vdW-DF2 single point of a molecule in our DFT code, with a search for lower electronic states (2 atoms): 21 s on 8 vCPUs (AMD EPYC).", "RPBE single point of a molecule in our DFT code, with a search for lower electronic states (2 atoms): 11 s on 8 vCPUs (AMD EPYC).", "HSE06-D3(BJ) single point of a molecule in our DFT code, with a search for lower electronic states (2 atoms): 19 s on 8 vCPUs (AMD EPYC).", "ωB97M-V single point of a molecule in our DFT code, with a search for lower electronic states (2 atoms): 43 s on 8 vCPUs (AMD EPYC).", "rev-vdW-DF2 single point in our DFT code, with a search for lower electronic states (126 atoms): 79 s on 16 vCPUs (AMD EPYC).", "RPBE single point in our DFT code, with a search for lower electronic states (126 atoms): 74 s on 16 vCPUs (AMD EPYC).", "HSE06-D3(BJ) single point in our DFT code, with a search for lower electronic states (126 atoms): 25 s on one H200.", "ωB97M-V single point in our DFT code, with a search for lower electronic states (126 atoms): 67 s on one H200.", "rev-vdW-DF2 single points on 3 structures in our DFT code, with a search for lower electronic states (128 atoms): 948 s on 16 vCPUs (Intel Xeon).", "RPBE single points on 3 structures in our DFT code, with a search for lower electronic states (128 atoms): 332 s on 16 vCPUs (AMD EPYC).", "HSE06-D3(BJ) single points on 3 structures in our DFT code, with a search for lower electronic states (128 atoms): 5,132 s on 16 vCPUs (Intel Xeon).", "a run of our DFT code that needed more memory (128 atoms): 2,774 s on 16 vCPUs (Intel Xeon).", "ωB97M-V single points on 3 structures in our DFT code, with a search for lower electronic states (128 atoms): 11,306 s on 32 vCPUs (Intel Xeon).", "r²SCAN+rVV10 force constants by finite differences in our DFT code, 4 runs (126 to 128 atoms): 372 to 3,220 s each on 16 vCPUs (AMD EPYC, Intel Xeon).", "r²SCAN+rVV10 force constants by finite differences in our DFT code (2 atoms): 49 s on 8 vCPUs (Intel Xeon)."]}